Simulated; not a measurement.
{"formula": "CuAg2Zn4", "space_group": "C2/m", "property": "relaxed structure and formation energy", "method": {"name": "r²SCAN", "program": "dft", "known_error": "On alloys and other crystals with few anions or none in our tests, it missed measured formation enthalpies by 0.05 eV per atom and volumes by 1.5% on average. Its competing phases and elements may have used any of our builds. Put on one zero, their energies agreed within 0.13 meV per atom in nine of ten, but about one magnetic run in fifty ended in another state."}, "notes": ["A learned potential took the relaxation's first steps, and DFT finished it. No distortion of lower symmetry was looked for, except any that an order of spins or orbitals brings, so the crystal may be unstable against one.", "The hull is built from a list of measured and predicted phases of these elements, in the same method. Most of those were relaxed by a learned potential and then loosely by DFT, which in a few left the potential's cell as it was.", "In our tests the cohesive energies of 22 transition metals missed by 0.4 eV per atom on average, and a compound carries its elements' errors in proportion.", "The states at the Fermi level are averaged over about 0.1 eV.", "A label such as Zn1 counts that element's sites, in the structure's order.", "The formation energy is relative to fcc Cu, fcc Ag and hcp Zn.", "Our list of phases has no other structure of this formula, so none was compared."], "structure": {"cell": {"a": 13.392, "b": 2.752, "c": 6.37, "beta": 116.17}, "sites": [["Cu", "2a", 0, 0, 0], ["Ag", "4i", 0.2232, 0, 0.1894], ["Zn", "4i", 0.0872, 0, 0.7185], ["Zn", "4i", 0.4002, 0, 0.6308]], "relaxed_in": "r²SCAN", "before_relaxation": {"source": "a calculated one from the Alexandria database", "space_group": "C2/m", "cell": {"a": 13.617, "b": 2.774, "c": 6.536, "beta": 116.57}, "sites": [["Cu", "2a", 0, 0, 0], ["Ag", "4i", 0.2232, 0, 0.1833], ["Zn", "4i", 0.0858, 0, 0.7178], ["Zn", "4i", 0.3946, 0, 0.6289]]}}, "values": {"formation_energy_eV_per_atom": 0.019, "energy_above_hull_meV_per_atom": 98, "cohesive_energy_eV_per_atom": 2.2, "band_gap_eV": 0.0, "states_at_fermi_level_per_eV_per_atom": 0.26, "unenhanced_sommerfeld_coefficient_mJ_per_K2_per_mol_of_atoms": 0.61, "density_g_per_cm3": 8.52, "volume_Å3_per_atom": 15.05, "magnetic_order": "none", "dimensions_of_bonding": 3, "is_polar": false, "nearest_neighbours_Å": {"Cu–Zn": 2.53, "Cu–Ag": 2.68}, "neighbours": {"Cu": "6 Zn (2 at 2.53 and 4 at 2.54 Å), 2 Ag at 2.68 Å and 2 Cu at 2.75 Å", "Ag": "1 Cu at 2.68 Å, 6 Zn at 2.72 to 2.77 Å and 4 Ag (2 at 2.75 and 2 at 3.12 Å)", "Zn1": "1 Cu at 2.53 Å, 7 Zn at 2.68 to 2.75 Å and 3 Ag (2 at 2.72 and 1 at 2.74 Å)", "Zn2": "2 Cu at 2.54 Å, 6 Zn (2 at 2.68, 2 at 2.69 and 2 at 2.75 Å) and 3 Ag (2 at 2.76 and 1 at 2.77 Å)"}, "lowest_mixture_of_other_formulas": [{"formula": "Ag6Zn7", "space_group": "R-3m", "share_of_atoms": 0.619, "formation_energy_eV_per_atom": -0.052, "structure_is_from": "Alexandria"}, {"formula": "Cu5Zn8", "space_group": "I-43m", "share_of_atoms": 0.318, "formation_energy_eV_per_atom": -0.126, "structure_is_from": "the Materials Project"}, {"formula": "Cu17Zn35", "space_group": "P1", "share_of_atoms": 0.064, "formation_energy_eV_per_atom": -0.115, "structure_is_from": "the Materials Project"}], "energy_above_that_mixture_meV_per_atom": 98}, "notes_on_the_results": {"notes": ["No lower state came from starting with parallel spins."]}, "run_times": {"relaxation_and_ground_state": ["The learned potential PET-MAD, first guess at the structure, which DFT may not use (7 atoms): 9 s on 4 vCPUs (AMD EPYC).", "r²SCAN single point, 4 runs (7 atoms): from 12 s (80 k-points, spin-polarised) to 24 s (320 k-points, spin-polarised, light settings) on 4 vCPUs (Intel Xeon), summing to 71 s.", "r²SCAN single point (7 atoms, 864 k-points): 11 s on 16 vCPUs (Intel Xeon).", "r²SCAN relaxation, 2 runs (7 atoms): 12 s (405 k-points, 5 steps) and 18 s (864 k-points, 4 steps) on 16 vCPUs (Intel Xeon).", "r²SCAN single point with band energies (7 atoms, 450 k-points, bands at 577 k-points): 12 s on 16 vCPUs (Intel Xeon).", "Together these used 19 vCPU-minutes."]}}